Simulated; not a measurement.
{"formula": "SrPdP", "space_group": "I4_1md", "property": "electric field gradients and quadrupole couplings", "method": {"name": "r²SCAN", "program": "dft", "known_error": "In our tests on 74 crystals, 83 quadrupole couplings of various elements lay typically 10% from the measured ones, and within 25% four times in five, though small ones can be far off."}, "notes": ["The gradients are for atoms at rest. Vzz is the tensor's principal value of largest size. A coupling is the size of eQVzz/h, for the isotope's tabulated quadrupole moment Q (Stone, IAEA, INDC(NDS)-0833, 2021)."], "caution": "Some of these results are doubtful; see the notes after them.", "values": {"sites": {"Sr": {"Vzz_1e21_V_per_m2": -1.24, "asymmetry": 0.08, "Vzz_axis": "at right angles to c", "isotope": "87Sr", "quadrupole_coupling_size_MHz": 9.17, "highest_NQR_line_MHz": 1.53}, "Pd": {"Vzz_1e21_V_per_m2": null}, "P": {"Vzz_1e21_V_per_m2": -2.84, "asymmetry": 0.41}}}, "structure": {"cell": {"a": 4.242, "c": 14.453}, "sites": [["Sr", "4a", 0, 0, 0], ["Pd", "4a", 0, 0, 0.4157], ["P", "4a", 0, 0, 0.5828]], "relaxed_in": "r²SCAN", "starting_structure": "a calculated one from the Alexandria database"}, "ground_state": {"method": "r²SCAN", "program": "dft", "energy_above_hull_meV_per_atom": 13, "magnetic_order": "none"}, "notes_on_the_results": {"notes": ["In 10²¹ V/m², Vzz comes out as +13.3 (asymmetry 0.00) at Pd. That isn't given as a value, since it's what is left of large parts that cancel, on which our codes have disagreed.", "Among the atoms of Sr, Vzz lies along 2 different directions.", "At P, a coarser mesh of k-points may change the gradient by up to a quarter, or by 0.04 × 10²¹ V/m² where it is small.", "The remaining notes are on the crystal's structure and ground state.", "The crystal lies 13 meV per atom above another structure of this formula, one built by analogy with a form of SrPdAs, in space group P6_3/mmc."]}, "run_times": {"this_property": ["r²SCAN single point with electric field gradients (6 atoms, 3,087 k-points): 15 s on 16 vCPUs (Intel Xeon).", "r²SCAN single point with electric field gradients (6 atoms, 1,728 k-points): 35 s on 4 vCPUs (Intel Xeon).", "Together these used 6.3 vCPU-minutes."]}}